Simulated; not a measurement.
{"series": "Hf0.5Zr0.5O2 with 2 X on cation sites and 1 W on cation sites, in a cell of 32 formula units, stress-free", "what_changes": "the element X", "about": "These values are gathered from the members' own records, and the series may have further members that aren't given here. A pair of members is compared in the methods that have both. The methods disagree on it if two put it in opposite orders, each by more than any stated margin, and it's otherwise too close to tell if one is within that margin. Signs are counted likewise. A percentage is null where the mean size is within the margin. Agreement between methods doesn't show that they're right.", "quantities": [{"quantity": "the monoclinic (P2₁/c) phase's energy over the polar phase's, in meV per formula unit", "methods_and_checks": ["DFT, from structures that the learned potential PET-MAD proposed. Each semilocal functional has its own relaxations, and any other method is a single point on those of r²SCAN+rVV10. The nearest checks against measurements follow, for r²SCAN+rVV10. The tetragonal phase's energy over the monoclinic's at 0 K, against the heats of that change in hot HfO2 and ZrO2: 28% too high on 2 values (mark 30%); the change is 98% off. This missed our marks. Whether the dopants with which one lab found a high remanent polarisation (Y, La, Sr, Ba, Nd, Sm and Er) favour polar over monoclinic HfO2, at 6.25%, more than those with a low one (Al, Ga, In, Mg, Co and Ni): 42 of 42 pairs go the right way. This met our marks. The order within either group wasn't tested. Which way HfO2's phases move with more Y, Sr, Ba, Mg or Ce, against experiment: 5 of 6 go the right way. This met our marks. The wrong one is Mg's."], "members": [{"member": "Al", "r²SCAN+rVV10": -32.7, "r²SCAN": -47.1, "PBEsol": -49.8, "LDA": -38.2, "HSE06": -61.0}, {"member": "Sc", "r²SCAN+rVV10": -37.2, "r²SCAN": -53.5, "PBEsol": -54.9, "LDA": -43.1, "HSE06": -63.3}, {"member": "Y", "r²SCAN+rVV10": -30.4, "r²SCAN": -46.7, "PBEsol": -48.1, "LDA": -36.0, "HSE06": -56.4}, {"member": "La", "r²SCAN+rVV10": -17.4, "r²SCAN": -33.8, "PBEsol": -35.0, "LDA": -22.2, "HSE06": -43.0}], "agreement": {"margin": 2.0, "all methods": {"on_each_member's_sign": {"agree": 4, "disagree": 0}, "on_each_pair's_order": {"agree": 5, "disagree": 0, "too_close_to_tell": 1}}, "r²SCAN against r²SCAN+rVV10": {"on_each_member's_sign": {"agree": 4, "disagree": 0}, "on_each_pair's_order": {"agree": 5, "disagree": 0, "too_close_to_tell": 1}, "mean_absolute_difference_as_percent_of_the_mean_size": 53.9, "mean_absolute_difference_in_changes_between_members_as_percent_of_their_mean_size": 9.7}, "PBEsol against r²SCAN+rVV10": {"on_each_member's_sign": {"agree": 4, "disagree": 0}, "on_each_pair's_order": {"agree": 5, "disagree": 0, "too_close_to_tell": 1}, "mean_difference": -17.5, "mean_absolute_difference_as_percent_of_the_mean_size": 59.6, "mean_absolute_difference_in_changes_between_members_as_percent_of_their_mean_size": 3.1}, "LDA against r²SCAN+rVV10": {"on_each_member's_sign": {"agree": 4, "disagree": 0}, "on_each_pair's_order": {"agree": 6, "disagree": 0}, "mean_difference": -5.45, "mean_absolute_difference_as_percent_of_the_mean_size": 18.5, "mean_absolute_difference_in_changes_between_members_as_percent_of_their_mean_size": 5.5}, "HSE06 against r²SCAN+rVV10": {"on_each_member's_sign": {"agree": 4, "disagree": 0}, "on_each_pair's_order": {"agree": 6, "disagree": 0}, "mean_difference": -26.5, "mean_absolute_difference_as_percent_of_the_mean_size": 90.1, "mean_absolute_difference_in_changes_between_members_as_percent_of_their_mean_size": 13.3}}}, {"quantity": "the tetragonal (P4₂/nmc) phase's energy over the polar phase's, in meV per formula unit", "methods_and_checks": ["DFT, from structures that the learned potential PET-MAD proposed. Each semilocal functional has its own relaxations, and any other method is a single point on those of r²SCAN+rVV10. The nearest checks against measurements follow, for r²SCAN+rVV10. The tetragonal phase's energy over the monoclinic's at 0 K, against the heats of that change in hot HfO2 and ZrO2: 28% too high on 2 values (mark 30%); the change is 98% off. This missed our marks. Whether the dopants with which one lab found a high remanent polarisation (Y, La, Sr, Ba, Nd, Sm and Er) favour polar over monoclinic HfO2, at 6.25%, more than those with a low one (Al, Ga, In, Mg, Co and Ni): 42 of 42 pairs go the right way. This met our marks. The order within either group wasn't tested. Which way HfO2's phases move with more Y, Sr, Ba, Mg or Ce, against experiment: 5 of 6 go the right way. This met our marks. The wrong one is Mg's."], "members": [{"member": "Al", "note": "Its own record lists a doubt. The cell that is listed as tetragonal is so only on average. It has distorted with the cell's own period, and only 52% of the Hf and Zr that could have eight bonds keep them. An undistorted tetragonal phase would lie higher.", "r²SCAN+rVV10": 4.3, "r²SCAN": 2.7, "PBEsol": 8.1, "LDA": 6.8, "HSE06": -2.0}, {"member": "Sc", "r²SCAN+rVV10": 44.7, "r²SCAN": 45.8, "PBEsol": 43.1, "LDA": 34.3, "HSE06": 43.7}, {"member": "Y", "r²SCAN+rVV10": 28.1, "r²SCAN": 30.1, "PBEsol": 27.1, "LDA": 16.4, "HSE06": 27.9}, {"member": "La", "r²SCAN+rVV10": 16.0, "r²SCAN": 18.2, "PBEsol": 14.4, "LDA": 0.1, "HSE06": 16.3}], "agreement": {"margin": 2.0, "all methods": {"on_each_member's_sign": {"agree": 2, "disagree": 0, "too_close_to_tell": 2}, "on_each_pair's_order": {"agree": 5, "disagree": 1}}, "r²SCAN against r²SCAN+rVV10": {"on_each_member's_sign": {"agree": 4, "disagree": 0}, "on_each_pair's_order": {"agree": 6, "disagree": 0}, "mean_difference": 0.925, "mean_absolute_difference_as_percent_of_the_mean_size": 7.4, "mean_absolute_difference_in_changes_between_members_as_percent_of_their_mean_size": 9.2}, "PBEsol against r²SCAN+rVV10": {"on_each_member's_sign": {"agree": 4, "disagree": 0}, "on_each_pair's_order": {"agree": 6, "disagree": 0}, "mean_difference": -0.1, "mean_absolute_difference_as_percent_of_the_mean_size": 8.6, "mean_absolute_difference_in_changes_between_members_as_percent_of_their_mean_size": 12.6}, "LDA against r²SCAN+rVV10": {"on_each_member's_sign": {"agree": 3, "disagree": 0, "too_close_to_tell": 1}, "on_each_pair's_order": {"agree": 5, "disagree": 1}, "mean_difference": -8.88, "mean_absolute_difference_as_percent_of_the_mean_size": 43.5, "mean_absolute_difference_in_changes_between_members_as_percent_of_their_mean_size": 42.4}, "HSE06 against r²SCAN+rVV10": {"on_each_member's_sign": {"agree": 3, "disagree": 0, "too_close_to_tell": 1}, "on_each_pair's_order": {"agree": 6, "disagree": 0}, "mean_difference": -1.8, "mean_absolute_difference_as_percent_of_the_mean_size": 8.4, "mean_absolute_difference_in_changes_between_members_as_percent_of_their_mean_size": 15.5}}}, {"quantity": "the polar phase's gap, in eV", "methods_and_checks": ["DFT, from structures that the learned potential PET-MAD proposed. Each semilocal functional has its own relaxations, and any other method is a single point on those of r²SCAN+rVV10. The gap counts a defect's level. The nearest checks against measurements follow. The HSE06 gap, against a film of Hf0.5Zr0.5O2: 6% too high on 1 value (mark 10%). This met our marks."], "members": [{"member": "Al", "r²SCAN+rVV10": 2.96, "r²SCAN": 3.03, "PBEsol": 2.61, "LDA": 2.59, "HSE06": 4.02}, {"member": "Sc", "r²SCAN+rVV10": 2.93, "r²SCAN": 2.97, "PBEsol": 2.58, "LDA": 2.54, "HSE06": 3.99}, {"member": "Y", "r²SCAN+rVV10": 2.93, "r²SCAN": 2.96, "PBEsol": 2.57, "LDA": 2.54, "HSE06": 3.99}, {"member": "La", "r²SCAN+rVV10": 2.97, "r²SCAN": 3.02, "PBEsol": 2.61, "LDA": 2.56, "HSE06": 4.02}], "agreement": {"margin": 0.03, "all methods": {"on_each_member's_sign": {"agree": 4, "disagree": 0}, "on_each_pair's_order": {"agree": 0, "disagree": 0, "too_close_to_tell": 6}}, "r²SCAN against r²SCAN+rVV10": {"on_each_member's_sign": {"agree": 4, "disagree": 0}, "on_each_pair's_order": {"agree": 2, "disagree": 0, "too_close_to_tell": 4}, "mean_difference": 0.0475, "mean_absolute_difference_as_percent_of_the_mean_size": 1.6, "mean_absolute_difference_in_changes_between_members_as_percent_of_their_mean_size": null}, "PBEsol against r²SCAN+rVV10": {"on_each_member's_sign": {"agree": 4, "disagree": 0}, "on_each_pair's_order": {"agree": 1, "disagree": 0, "too_close_to_tell": 5}, "mean_difference": -0.355, "mean_absolute_difference_as_percent_of_the_mean_size": 12.0, "mean_absolute_difference_in_changes_between_members_as_percent_of_their_mean_size": null}, "LDA against r²SCAN+rVV10": {"on_each_member's_sign": {"agree": 4, "disagree": 0}, "on_each_pair's_order": {"agree": 0, "disagree": 0, "too_close_to_tell": 6}, "mean_difference": -0.39, "mean_absolute_difference_as_percent_of_the_mean_size": 13.2, "mean_absolute_difference_in_changes_between_members_as_percent_of_their_mean_size": null}, "HSE06 against r²SCAN+rVV10": {"on_each_member's_sign": {"agree": 4, "disagree": 0}, "on_each_pair's_order": {"agree": 0, "disagree": 0, "too_close_to_tell": 6}, "mean_difference": 1.06, "mean_absolute_difference_as_percent_of_the_mean_size": 35.9, "mean_absolute_difference_in_changes_between_members_as_percent_of_their_mean_size": null}}}, {"quantity": "the barrier to uniform reversal by the tetragonal structure, in meV per formula unit", "methods_and_checks": ["DFT, from structures that the learned potential PET-MAD proposed. Each semilocal functional has its own relaxations, and any other method is a single point on those of r²SCAN+rVV10. A barrier is its top over the starting state, so it leaves out the larger climb from any lower structure on the way. Barriers have no measured values. The nearest checks against measurements follow, for r²SCAN+rVV10. The steepest slope of a uniform reversal's energy against its polarisation, on the route where it's least, against the coercive fields along c of (111) HfO2 films with Ce, Y or Zr: 7.7 times as large on 5 values (mark 50%). This missed our marks. Films switch by nuclei and moving walls."], "members": [{"member": "Al", "r²SCAN+rVV10": 33.6, "r²SCAN": 30.6, "PBEsol": 34.1, "LDA": 36.4, "HSE06": 26.3}, {"member": "Sc", "r²SCAN+rVV10": 57.7, "r²SCAN": 54.8, "PBEsol": 55.2, "LDA": 54.0, "HSE06": 53.6}, {"member": "Y", "r²SCAN+rVV10": 46.8, "r²SCAN": 43.9, "PBEsol": 45.7, "LDA": 45.9, "HSE06": 41.4}, {"member": "La", "r²SCAN+rVV10": 36.1, "r²SCAN": 33.2, "PBEsol": 35.3, "LDA": 50.9, "HSE06": 31.9}], "agreement": {"margin": 2.0, "all methods": {"on_each_member's_sign": {"agree": 4, "disagree": 0}, "on_each_pair's_order": {"agree": 4, "disagree": 1, "too_close_to_tell": 1}}, "r²SCAN against r²SCAN+rVV10": {"on_each_member's_sign": {"agree": 4, "disagree": 0}, "on_each_pair's_order": {"agree": 6, "disagree": 0}, "mean_difference": -2.93, "mean_absolute_difference_as_percent_of_the_mean_size": 6.7, "mean_absolute_difference_in_changes_between_members_as_percent_of_their_mean_size": 0.4}, "PBEsol against r²SCAN+rVV10": {"on_each_member's_sign": {"agree": 4, "disagree": 0}, "on_each_pair's_order": {"agree": 5, "disagree": 0, "too_close_to_tell": 1}, "mean_difference": -0.975, "mean_absolute_difference_as_percent_of_the_mean_size": 2.8, "mean_absolute_difference_in_changes_between_members_as_percent_of_their_mean_size": 11.2}, "LDA against r²SCAN+rVV10": {"on_each_member's_sign": {"agree": 4, "disagree": 0}, "on_each_pair's_order": {"agree": 5, "disagree": 1}, "mean_difference": 3.25, "mean_absolute_difference_as_percent_of_the_mean_size": 12.7, "mean_absolute_difference_in_changes_between_members_as_percent_of_their_mean_size": 71.3}, "HSE06 against r²SCAN+rVV10": {"on_each_member's_sign": {"agree": 4, "disagree": 0}, "on_each_pair's_order": {"agree": 6, "disagree": 0}, "mean_difference": -5.25, "mean_absolute_difference_as_percent_of_the_mean_size": 12.1, "mean_absolute_difference_in_changes_between_members_as_percent_of_their_mean_size": 13.0}}}, {"quantity": "the barrier to uniform reversal across the cation planes, in meV per formula unit", "methods_and_checks": ["DFT, from structures that the learned potential PET-MAD proposed. Each semilocal functional has its own relaxations, and any other method is a single point on those of r²SCAN+rVV10. A barrier is its top over the starting state, so it leaves out the larger climb from any lower structure on the way. Barriers have no measured values. The nearest checks against measurements follow, for r²SCAN+rVV10. The steepest slope of a uniform reversal's energy against its polarisation, on the route where it's least, against the coercive fields along c of (111) HfO2 films with Ce, Y or Zr: 7.7 times as large on 5 values (mark 50%). This missed our marks. Films switch by nuclei and moving walls."], "members": [{"member": "Al", "r²SCAN+rVV10": 152.2, "r²SCAN": 161.2, "PBEsol": 151.6, "LDA": 144.9, "HSE06": 183.3}, {"member": "Sc", "r²SCAN+rVV10": 148.0, "r²SCAN": 161.1, "PBEsol": 151.1, "LDA": 147.3, "HSE06": 180.1}, {"member": "Y", "r²SCAN+rVV10": 146.6, "r²SCAN": 159.6, "PBEsol": 149.8, "LDA": 146.5, "HSE06": 178.9}, {"member": "La", "r²SCAN+rVV10": 139.1, "r²SCAN": 151.9, "PBEsol": 140.9, "LDA": 137.8, "HSE06": 170.2}], "agreement": {"margin": 2.0, "all methods": {"on_each_member's_sign": {"agree": 4, "disagree": 0}, "on_each_pair's_order": {"agree": 3, "disagree": 1, "too_close_to_tell": 2}}, "r²SCAN against r²SCAN+rVV10": {"on_each_member's_sign": {"agree": 4, "disagree": 0}, "on_each_pair's_order": {"agree": 3, "disagree": 0, "too_close_to_tell": 3}, "mean_difference": 12.0, "mean_absolute_difference_as_percent_of_the_mean_size": 8.2, "mean_absolute_difference_in_changes_between_members_as_percent_of_their_mean_size": 30.7}, "PBEsol against r²SCAN+rVV10": {"on_each_member's_sign": {"agree": 4, "disagree": 0}, "on_each_pair's_order": {"agree": 3, "disagree": 0, "too_close_to_tell": 3}, "mean_difference": 1.88, "mean_absolute_difference_as_percent_of_the_mean_size": 1.5, "mean_absolute_difference_in_changes_between_members_as_percent_of_their_mean_size": 31.2}, "LDA against r²SCAN+rVV10": {"on_each_member's_sign": {"agree": 4, "disagree": 0}, "on_each_pair's_order": {"agree": 3, "disagree": 1, "too_close_to_tell": 2}, "mean_difference": -2.35, "mean_absolute_difference_as_percent_of_the_mean_size": 1.6, "mean_absolute_difference_in_changes_between_members_as_percent_of_their_mean_size": 54.5}, "HSE06 against r²SCAN+rVV10": {"on_each_member's_sign": {"agree": 4, "disagree": 0}, "on_each_pair's_order": {"agree": 5, "disagree": 0, "too_close_to_tell": 1}, "mean_difference": 31.7, "mean_absolute_difference_as_percent_of_the_mean_size": 21.6, "mean_absolute_difference_in_changes_between_members_as_percent_of_their_mean_size": 11.3}}}, {"quantity": "the barrier on the lowest free path found, in meV per formula unit", "methods_and_checks": ["DFT, from structures that the learned potential PET-MAD proposed. Each semilocal functional has its own relaxations, and any other method is a single point on those of r²SCAN+rVV10. A barrier is its top over the starting state, so it leaves out the larger climb from any lower structure on the way. On a free path the rows of atoms needn't reverse in step, so its barrier depends on the cell's size. The main method is r²SCAN+rVV10. The other methods have only the saddle that is highest in the main one. Barriers have no measured values. The nearest checks against measurements follow, for r²SCAN+rVV10. The steepest slope of a uniform reversal's energy against its polarisation, on the route where it's least, against the coercive fields along c of (111) HfO2 films with Ce, Y or Zr: 7.7 times as large on 5 values (mark 50%). This missed our marks. Films switch by nuclei and moving walls."], "members": [{"member": "Al", "note": "Its own record lists a doubt. On the free path HSE06 has only a point at the r²SCAN+rVV10 top, and is much lower there. Its own top may lie elsewhere on that path and be higher. The free path's top lies at 0.66 eV a cell in PET-MAD and 0.51 in r²SCAN+rVV10, where an atom has moved 0.56 Å from the path. So the search is a poor guide here, and it wasn't tested that this saddle still joins the two states.", "r²SCAN": 10.4, "PBEsol": 19.3, "LDA": 23.8, "HSE06": 7.0}, {"member": "Sc", "r²SCAN+rVV10": 45.3, "r²SCAN": 41.7, "PBEsol": 43.7, "LDA": 42.7, "HSE06": 38.6}, {"member": "Y", "note": "Its own record lists a doubt. r²SCAN+rVV10 found no saddle near the free path's top, which was only relaxed across PET-MAD's path, and wasn't relaxed in other functionals.", "r²SCAN+rVV10": 35.5, "HSE06": 31.0}, {"member": "La", "note": "Its own record lists a doubt. In r²SCAN no saddle was found near the free path's top, so it has no value there.", "r²SCAN+rVV10": 23.5, "PBEsol": 22.5, "LDA": 24.5, "HSE06": 16.8}]}, {"quantity": "the polarisation that reverses by the tetragonal structure, in μC/cm²", "methods_and_checks": ["DFT, from structures that the learned potential PET-MAD proposed. Each semilocal functional has its own relaxations, and any other method is a single point on those of r²SCAN+rVV10. The nearest checks against measurements follow, for r²SCAN+rVV10. The polarisation by the tetragonal route, against spontaneous ones inferred from Y-doped HfO2 films: 12% off on 3 values (mark 20%). This met our marks. That polarisation, against √3 times the remanent one of (111) HfO2 films with Ce, Y or Zr: 2.1 times as large on 5 values (mark 20%); the changes are 46% off; 2 of 2 go the right way. This missed our marks. A remanent value counts only the part of a film that is polar and switches."], "members": [{"member": "Al", "r²SCAN+rVV10": 47.9, "r²SCAN": 42.5, "PBEsol": 48.8, "LDA": 52.0}, {"member": "Sc", "r²SCAN+rVV10": 53.6, "r²SCAN": 51.3, "PBEsol": 54.0, "LDA": 56.5}, {"member": "Y", "r²SCAN+rVV10": 52.7, "r²SCAN": 50.4, "PBEsol": 53.2, "LDA": 55.6}, {"member": "La", "r²SCAN+rVV10": 51.0, "r²SCAN": 48.1, "PBEsol": 51.3, "LDA": 53.7}], "agreement": {"margin": 0.3, "all methods": {"on_each_member's_sign": {"agree": 4, "disagree": 0}, "on_each_pair's_order": {"agree": 6, "disagree": 0}}, "r²SCAN against r²SCAN+rVV10": {"on_each_member's_sign": {"agree": 4, "disagree": 0}, "on_each_pair's_order": {"agree": 6, "disagree": 0}, "mean_difference": -3.23, "mean_absolute_difference_as_percent_of_the_mean_size": 6.3, "mean_absolute_difference_in_changes_between_members_as_percent_of_their_mean_size": 52.7}, "PBEsol against r²SCAN+rVV10": {"on_each_member's_sign": {"agree": 4, "disagree": 0}, "on_each_pair's_order": {"agree": 6, "disagree": 0}, "mean_difference": 0.525, "mean_absolute_difference_as_percent_of_the_mean_size": 1.0, "mean_absolute_difference_in_changes_between_members_as_percent_of_their_mean_size": 10.1}, "LDA against r²SCAN+rVV10": {"on_each_member's_sign": {"agree": 4, "disagree": 0}, "on_each_pair's_order": {"agree": 6, "disagree": 0}, "mean_difference": 3.15, "mean_absolute_difference_as_percent_of_the_mean_size": 6.1, "mean_absolute_difference_in_changes_between_members_as_percent_of_their_mean_size": 22.3}}}, {"quantity": "the polarisation that reverses across the cation planes, in μC/cm²", "methods_and_checks": ["DFT, from structures that the learned potential PET-MAD proposed. Each semilocal functional has its own relaxations, and any other method is a single point on those of r²SCAN+rVV10. The nearest checks against measurements follow, for r²SCAN+rVV10. The polarisation by the tetragonal route, against spontaneous ones inferred from Y-doped HfO2 films: 12% off on 3 values (mark 20%). This met our marks. That polarisation, against √3 times the remanent one of (111) HfO2 films with Ce, Y or Zr: 2.1 times as large on 5 values (mark 20%); the changes are 46% off; 2 of 2 go the right way. This missed our marks. A remanent value counts only the part of a film that is polar and switches."], "members": [{"member": "Al", "r²SCAN+rVV10": 77.6, "r²SCAN": 81.9, "PBEsol": 76.7, "LDA": 72.9}, {"member": "Sc", "r²SCAN+rVV10": 67.9, "r²SCAN": 69.6, "PBEsol": 67.8, "LDA": 67.3}, {"member": "Y", "r²SCAN+rVV10": 67.5, "r²SCAN": 69.0, "PBEsol": 67.3, "LDA": 67.0}, {"member": "La", "r²SCAN+rVV10": 67.6, "r²SCAN": 69.5, "PBEsol": 67.8, "LDA": 67.4}], "agreement": {"margin": 0.3, "all methods": {"on_each_member's_sign": {"agree": 4, "disagree": 0}, "on_each_pair's_order": {"agree": 3, "disagree": 0, "too_close_to_tell": 3}}, "r²SCAN against r²SCAN+rVV10": {"on_each_member's_sign": {"agree": 4, "disagree": 0}, "on_each_pair's_order": {"agree": 4, "disagree": 0, "too_close_to_tell": 2}, "mean_difference": 2.35, "mean_absolute_difference_as_percent_of_the_mean_size": 3.3, "mean_absolute_difference_in_changes_between_members_as_percent_of_their_mean_size": 28.1}, "PBEsol against r²SCAN+rVV10": {"on_each_member's_sign": {"agree": 4, "disagree": 0}, "on_each_pair's_order": {"agree": 4, "disagree": 0, "too_close_to_tell": 2}, "mean_difference": -0.25, "mean_absolute_difference_as_percent_of_the_mean_size": 0.5, "mean_absolute_difference_in_changes_between_members_as_percent_of_their_mean_size": 11.1}, "LDA against r²SCAN+rVV10": {"on_each_member's_sign": {"agree": 4, "disagree": 0}, "on_each_pair's_order": {"agree": 3, "disagree": 0, "too_close_to_tell": 3}, "mean_difference": -1.5, "mean_absolute_difference_as_percent_of_the_mean_size": 2.1, "mean_absolute_difference_in_changes_between_members_as_percent_of_their_mean_size": 44.4}}}]}